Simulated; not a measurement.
{"formula": "AgPd2O4", "space_group": "C2/m", "property": "plasma frequency and Fermi velocity", "method": {"name": "r²SCAN", "program": "The DFT code and BoltzTraP2 26.3.1", "known_error": "In our tests on 28 metals, its plasma frequencies missed the measured ones by 13% in the median and were mostly too high, most of all in the magnets Fe and FeSn, at 1.7 and 2.6 times the measured."}, "notes": ["BoltzTraP2 interpolated the bands from 790 irreducible k-points. The sums over the Fermi surface are at 300 K, without spin–orbit coupling. The plasma frequency is Drude's, unscreened. All electrons are taken to have one mean free path λ, which isn't calculated. Correlations that make electrons heavier are left out.", "These are the figures of the magnetic order that is given, and can change much with that order.", "The remaining notes are on the crystal's structure and ground state.", "Without a U, r²SCAN can turn an insulating oxide or halide with moments into a metal.", "r²SCAN can give a metal moments that are too large, or that the real one lacks, and can choose the wrong order."], "caution": "The crystal's structure or ground state is in some doubt; see the notes after the results.", "values": {"plasma_frequency_eV": 1.63, "rms_fermi_velocity_1e5_m_per_s": 1.8, "resistivity_times_mean_free_path_1e-16_ohm_m2": 38.2, "lowest_plasma_frequency_eV": 0.44, "highest_plasma_frequency_eV": 2.07, "resistivity_times_mean_free_path_along_best_axis_1e-16_ohm_m2": 22.8, "resistivity_times_mean_free_path_along_worst_axis_1e-16_ohm_m2": 337}, "structure": {"cell": {"a": 12.267, "b": 3.066, "c": 5.449, "beta": 68.51}, "sites": [["Ag", "2b", 0, 0.5, 0], ["Pd", "4i", 0.2565, 0, 0.7488], ["O", "4i", 0.1582, 0, 0.1516], ["O", "4i", 0.3356, 0, 0.3339]], "relaxed_in": "r²SCAN", "starting_structure": "a calculated one from the Alexandria database"}, "ground_state": {"method": "r²SCAN", "program": "dft", "energy_above_hull_meV_per_atom": 123, "magnetic_order": "antiferromagnetic"}, "notes_on_the_results": {"notes": ["The plasma frequency is 2.07 eV along b, 1.87 along c and 0.44 normal to the bc plane, with a root mean square of 1.63. On their own k-mesh, these sums have 0.43 states per eV and atom at the Fermi level.", "The resistivity times λ is 22.8 × 10⁻¹⁶ Ω m² along b, 31.6 along c and 337 normal to the bc plane, with a harmonic mean of 38.2.", "The remaining notes are on the crystal's structure and ground state.", "The crystal's relaxation moved far from the starting structure."]}, "run_times": {"this_property": ["r²SCAN single point with band energies, 6 runs (14 atoms, 486 k-points, spin-polarised): from 39 s (bands at 395 k-points) to 1.9 min (bands at 320 k-points) on 16 vCPUs, summing to 6.7 min.", "BoltzTraP2, band interpolation and Boltzmann transport, 3 runs (14 atoms, 10 bands): from 4 s (114 irreducible k-points) to 7 s (790 irreducible k-points) on 4 vCPUs (AMD EPYC), summing to 15 s.", "Together these used 1.8 vCPU-hours."]}}